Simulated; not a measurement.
{"formula": "Mg3TiPd12", "space_group": "P4/mmm", "property": "optical response and colour of a metal", "method": {"name": "r²SCAN", "program": "dft", "known_error": "In our tests on 21 metals, its reflectance near 633 nm missed the measured one by 4 percentage points in the median, but by 19 to 28 in copper, TiN and AuAl₂, and in an earlier test by 38 in VN."}, "notes": ["The spectrum is that of independent particles, without local fields or spin–orbit coupling. The free electrons' damping isn't calculated, but taken as 0.1 eV. The transitions between bands are smeared by 0.1 eV, and their lifetimes, which would smooth peaks and dips, are left out.", "A reflectance is a flat surface's at normal incidence, and the colour is that of its mirror reflection in daylight. They and ε are means over polarisations. The film is free-standing and has that mean ε, and the sunlight is AM1.5G. The sphere is far smaller than the wavelength, and a value for a range is a mean over photon energy. The dip is the lowest clear local minimum from 390 to 750 nm, and its place is only rough.", "The lowest plasmon is taken as the first energy at which ε₁ rises through zero with an ε₂ under 2, or under 5 if that zero is sharp."], "structure": {"cell": {"a": 3.919, "c": 15.714}, "sites": [["Mg", "1a", 0, 0, 0], ["Mg", "2g", 0, 0, 0.2507], ["Ti", "1b", 0, 0, 0.5], ["Pd", "1c", 0.5, 0.5, 0], ["Pd", "1d", 0.5, 0.5, 0.5], ["Pd", "2h", 0.5, 0.5, 0.2525], ["Pd", "4i", 0, 0.5, 0.1258], ["Pd", "4i", 0, 0.5, 0.3796]], "relaxed_in": "r²SCAN", "starting_structure": "a calculated one from the Alexandria database"}, "values": {"unscreened_plasma_energy_of_free_electrons_eV": 4.15, "least_unscreened_plasma_energy_over_polarisations_eV": 3.39, "polarisation_of_plasmon_and_onset": "across c", "lowest_plasmon_eV": null, "interband_onset_eV": null, "reflectance_percent": {"450 nm": 57, "550 nm": 61, "633 nm": 64, "650 nm": 64}, "permittivity_at_633_nm": {"ε1": -7.9, "ε2": 25}, "dip_in_reflectance": {"wavelength_nm": 450, "reflectance_percent": 57}, "interband_ε2": {"0.5 eV": 108, "0.75 eV": 51, "1 eV": 25, "1.25 eV": 25, "1.5 eV": 29, "2 eV": 24, "3 eV": 15, "5 eV": 4.9}, "plasmonic_quality_−ε1/ε2_at_633_nm": 0.31, "colour_CIELAB": {"L*": 83, "a*": 1, "b*": 4, "C*": 4}, "sunlight_absorbed_by_an_opaque_piece_percent": 35, "daylight_through_a_10_nm_film_percent": 21, "width_of_hyperbolic_range_eV": 0.0, "absorption_of_a_small_sphere_in_water_um2_per_um3": {"400 to 700 nm": 14, "700 to 1350 nm": 4.8}, "mean_interband_ε2_from_800_to_2500_nm": 41}, "ground_state": {"method": "r²SCAN", "program": "dft", "energy_above_hull_meV_per_atom": 10, "magnetic_order": "none"}, "notes_on_the_results": {"notes": ["The free electrons' plasma energy is 4.15 eV (4.5 across c and 3.4 along c). The plasmon is given for light polarised across c, where the crystal conducts best. That polarisation's ε₁ first rises through zero at 1.33 eV, but with an ε₂ of 28 that is too damped to count as a plasmon. That polarisation has no plasmon up to 24 eV. By axis, the lowest plasmons are: none under 8 eV (a zero at 1.33 eV is too damped) across c and 7.93 eV along c.", "Up to 8 eV, the mean ε₂ of the transitions between bands has a local peak of 31 at 1.6 eV. For light polarised across c, the ε₂ of the transitions between bands is already over 1 at 0.3 eV, the lowest energy that is looked at, so no onset is given.", "The absorption of a small sphere of it in water has no strong, clear peak between 0.5 and 5 eV, but rises to 109 μm² per μm³ by 5 eV. The sphere's plasmon needs ε₁ near −3.5 and a small ε₂.", "From 1.33 eV to 1.57 eV, ε₁ is negative for one polarisation and positive for another. But to count as hyperbolic it has to be larger in size than ε₂ in both, and no such range is 0.05 eV wide. Within that stretch it comes nearest at 1.48 eV, where ε is 1.9 + 31i across c and −2.5 + 26i along c."]}, "run_times": {"this_property": ["r²SCAN single point with independent-particle optics (16 atoms, 256 k-points, 128-point k-mesh for the optics, 271 bands, k·p interpolation between the k-points): 3.6 min on 4 vCPUs (AMD EPYC)."]}}